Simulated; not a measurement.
{"formula": "Cd3VCl8", "space_group": "R-3m", "property": "refractive index and optical absorption", "method": {"name": "r²SCAN+U+rVV10 by independent particles, moved to HSE06's gap, without excitons, local fields, phonons or spin–orbit coupling", "program": "dft", "known_error": "We have no test on magnets, and in our tests on 54 other crystals with direct gaps over 1.2 eV, it missed the refractive index measured below the gap by 3% on average."}, "notes": ["In a magnet one shift for all transitions is crude, and those within an ion's own shell, which colour many such crystals, are missing. Local fields would lower the index and the absorption most for light polarised perpendicular to its layers. In our tests on four layered semiconductors, that index less the one within the layers was 0.2 to 0.6 too high, so a large birefringence may be half the real one, and a small one many times too small or of the wrong sign.", "The onsets share the error of HSE06's gap. In our tests on 44 magnetic insulators of 3d metals, HSE06 missed the measured gap, mostly an edge of absorption, by 0.7 eV on average, and was usually too wide.", "The remaining notes are on the crystal's structure and ground state.", "In our tests on five chlorides and bromides, the gap in r²SCAN with a U was up to 1.5 eV too narrow.", "r²SCAN+U+rVV10 can choose the wrong magnetic order, or give one to a crystal that really has none."], "caution": "Some of these results are doubtful; see the notes after them.", "values": {"refractive_index_at_long_wavelengths": 1.86, "electronic_permittivity": 3.45, "refractive_index_at_589_nm": 1.89, "refractive_index_at_589_nm_by_polarisation": {"across c": 1.92, "along c": 1.85}, "birefringence_at_long_wavelengths": 0.061, "birefringence_at_589_nm": 0.069, "abbe_number": 34, "onset_of_direct_absorption_at_1_per_μm_eV": 4.04, "onset_above_band_gap_eV": 0.89, "onset_of_direct_absorption_at_10_per_μm_eV": 6.04, "direct_absorption_at_589_nm_per_μm": 0, "efficiency_of_an_ideal_solar_cell_0.5_μm_thick_by_direct_absorption_percent": 0.4}, "structure": {"cell": {"a": 7.573, "c": 17.41}, "sites": [["Cd", "9d", 0.5, 0, 0.5], ["V", "3b", 0, 0, 0.5], ["Cl", "6c", 0, 0, 0.2494], ["Cl", "18h", 0.1592, 0.8408, 0.5806]], "relaxed_in": "r²SCAN+U+rVV10 (U = 1 eV on V)", "starting_structure": "a calculated one from the Alexandria database"}, "ground_state": {"method": "r²SCAN+U+rVV10", "program": "dft", "energy_above_hull_meV_per_atom": 5, "magnetic_order": "antiferromagnetic"}, "notes_on_the_results": {"notes": ["Every transition is moved up by 0.77 eV, which makes the least direct gap 3.21 eV, as in HSE06. The band gap in HSE06 is 3.15 eV, and without phonons nothing is absorbed between the two.", "The transition across r²SCAN+U+rVV10's least direct gap is forbidden or nearly so: its Kane energy 2|p|²/m is under 0.01 eV. The first transition at that point whose mean Kane energy is 1 eV or more lies 2.06 eV higher.", "Direct absorption that is under 1 per μm, but can still matter in a thick piece, begins at the least direct gap of 3.21 eV.", "Some polarisation reaches 1 per μm at 3.94 eV, and each has done so by 5.28 eV. But they don't all reach it at once until 5.53 eV. By axis, it is first reached at 3.96 eV across c and 5.27 eV along c.", "Up to 10 eV, the mean ε₂, smoothed by 0.1 eV, has peaks of 0.62 at 4.5 eV, 4.6 at 7.6 eV and 5.6 at 8.8 eV.", "Sunlight (AM1.5G) offers 1.2 mA/cm² above the band gap of 3.15 eV, of which a film 500 nm thick on a mirror, with no reflection at its front, absorbs 0.1 by direct transitions. With only the radiative loss of a perfect absorber with that gap, a film's efficiency would be 0.4%.", "The order of its spins splits polarisations that the given structure makes alike, so the spread of the onsets is unsure, and the birefringence may owe something to that order.", "The remaining notes are on the crystal's structure and ground state.", "The spins lie 7.3 Å or more apart and hardly couple, so they would be paramagnetic at all but the lowest temperatures."]}, "run_times": {"this_property": ["HSE06 single point with band energies (24 atoms, 12 k-points, bands at 7 k-points, spin-polarised): 2.1 min on 16 vCPUs (Intel Xeon).", "r²SCAN+U+rVV10 single point with independent-particle optics (24 atoms, 108 k-points, 245 bands, k·p interpolation between the k-points, spin-polarised): 3.3 min on 16 vCPUs (Intel Xeon).", "r²SCAN+U+rVV10 single point with independent-particle optics (24 atoms, 108 k-points, 1 k-point for the optics, 51 empty bands, spin-polarised): 42 s on 16 vCPUs (AMD EPYC).", "Together these used 99 vCPU-minutes."]}}